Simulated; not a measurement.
{"formula": "Pu(SO4)(TeO3)", "space_group": "P2_1/c", "property": "a calculation that gave no result", "of": {"calculation": "the peeling of one layer"}, "method": {"name": "the peeling of one layer, for the crystal as relaxed in r²SCAN+rVV10", "program": "The DFT code for the ground state"}, "notes": ["The remaining notes are on the crystal's structure and ground state.", "A partly filled 5f shell has several states in r²SCAN, and a calculation can end in one that is up to 0.1 eV per atom above the lowest, with another gap and another ranking of the magnetic orders.", "r²SCAN puts the filled 5f levels of plutonium too high and the empty ones too low, so the real gap may be much wider than r²SCAN's, as it was by 1.5 to 2 eV in our tests of three dioxides.", "r²SCAN+rVV10 can choose the wrong magnetic order, or give one to a crystal that really has none."], "caution": "The crystal's structure or ground state is in some doubt; see the notes after the results.", "structure": {"cell": {"a": 7.384, "b": 13.495, "c": 5.531, "beta": 109.37}, "sites": [["Pu", "4e", 0.0821, 0.1323, 0.4119], ["Te", "4e", 0.2459, 0.6269, 0.7749], ["S", "4e", 0.3785, 0.137, 0.0992], ["O", "4e", 0.0748, 0.7221, 0.8323], ["O", "4e", 0.0835, 0.5844, 0.4568], ["O", "4e", 0.1375, 0.5419, 0.9634], ["O", "4e", 0.249, 0.2182, 0.1348], ["O", "4e", 0.3059, 0.0965, 0.8385], ["O", "4e", 0.3624, 0.0621, 0.2904], ["O", "4e", 0.4255, 0.6731, 0.3374]], "relaxed_in": "r²SCAN+rVV10", "starting_structure": "a measured one from the Crystallography Open Database"}, "ground_state": {"method": "r²SCAN+rVV10", "program": "dft", "energy_above_hull_meV_per_atom": 0, "magnetic_order": "ferromagnetic", "kind_of_order_is_decided_in_this_method": false}, "notes_on_the_results": {"notes": ["One of the crystal's layers was to be taken out into vacuum, but the free layer's band gap or moments differ so much from the crystal's that its magnetic electrons may have settled in another state, so the two energies aren't compared.", "The remaining notes are on the crystal's structure and ground state.", "The ground state's moments on plutonium are the spins alone, without the orbital moments that spin–orbit coupling brings. The real moments on plutonium, and their order, may be quite different, or they may vanish.", "The magnetic order is undecided, since the lowest states are too close to rank with confidence.", "The gap depends on the order: in r²SCAN+rVV10 and on the same k-points, another state, with opposed spins and no net moment, has a gap that is 0.08 eV wider."]}, "run_times": {"this_calculation": ["r²SCAN+rVV10 single point, 3 runs (40 atoms, spin-polarised): from 2.3 min (32 k-points) to 6.5 min (8 k-points, cell with vacuum) on 16 vCPUs (AMD EPYC), summing to 12 min."]}}